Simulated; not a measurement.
{"formula": "Ni2Mo3O8", "space_group": "P6_3mc", "property": "magnetic ground state among collinear orders", "method": {"name": "r²SCAN+U (U = 2.4 eV on Ni and 2.7 eV on Mo)", "program": "dft", "known_error": "On oxides and halides with a U in our tests, it told rightly whether a magnet has a net moment or is an antiferromagnet in 158 of 184, missed measured ordered moments by 0.3 μB on average, and gave an order to 10 of 11 that really have none. Its competing phases and elements may have used one too. Put on one zero, their energies agreed within 0.13 meV per atom in nine of ten, but about one magnetic run in fifty ended in another state."}, "notes": ["The moments are spins alone, and a site's is that within a sphere whose radius is about 0.4 of its atom's shortest bond.", "A label such as Ni1 counts that element's sites, in the structure's order.", "In our tests on oxides of divalent Mn or Ni, the gap in r²SCAN with a U was mostly too narrow, by up to 1.8 eV."], "caution": "Some of these results are doubtful; see the notes after them.", "structure": {"cell": {"a": 5.745, "c": 9.937}, "sites": [["Ni", "2b", "1/3", "2/3", 0], ["Ni", "2b", "1/3", "2/3", 0.438], ["Mo", "6c", 0.1455, 0.8545, 0.7007], ["O", "2a", 0, 0, 0.0584], ["O", "2b", "1/3", "2/3", 0.8027], ["O", "6c", 0.1691, 0.8309, 0.3165], ["O", "6c", 0.4886, 0.5114, 0.5843]], "relaxed_in": "r²SCAN+U (U = 2.4 eV on Ni and 2.7 eV on Mo)", "starting_structure": "a calculated one from the Materials Cloud three-dimensional crystals database, as copied in the data set Massive Atomic Diversity"}, "values": {"magnetic_order": "ferromagnetic", "kind_of_order_is_decided_in_this_method": false, "net_moment_μB_per_formula_unit": 4.0, "magnetisation_T": 0.33, "site_moments_μB": {"Ni1": 1.67, "Ni2": 1.7, "O3": 0.03, "O4": 0.08}, "list_of_orders": [{"order": "spins opposed in 1/3 of the Ni1–Ni2 pairs at 3.37 Å and none at 4.35 Å", "energy_meV_per_magnetic_atom": -1.0}, {"order": "spins opposed in 2/3 of the Ni1–Ni2 pairs at 3.37 Å and all at 4.35 Å", "energy_meV_per_magnetic_atom": -0.9}, {"order": "spins opposed in 1/3 of the Ni1–Ni2 pairs at 3.37 Å and all at 4.35 Å", "energy_meV_per_magnetic_atom": -0.6}, {"order": "spins opposed in 2/3 of the Ni1–Ni2 pairs at 3.37 Å and none at 4.35 Å", "energy_meV_per_magnetic_atom": -0.2}, {"order": "parallel spins", "energy_meV_per_magnetic_atom": 0}, {"order": "spins opposed in all of the Ni1–Ni2 pairs at 3.37 Å and none at 4.35 Å", "energy_meV_per_magnetic_atom": 0.3}]}, "ground_state": {"method": "r²SCAN+U", "program": "dft", "energy_above_hull_meV_per_atom": 127}, "notes_on_the_results": {"notes": ["By their coarse meshes of k-points, the list's energies can be several meV off.", "The magnetic order is undecided, since the lowest states are too close to rank with confidence. One of them has opposed spins and no net moment, and the values are for another.", "No state is clearly lower than this one, of those found from 12 collinear starts. The list's distances and energies, per Ni, are from rougher runs with fewer k-points, on the structure relaxed from parallel spins. With the two compared states relaxed and with the full k-points, the lowest of them lies 0.8 meV per Ni below this state, which is too little to count. In the rougher runs, an opposed order at −0.2 meV per Ni has a gap in r²SCAN+U that is 0.09 eV narrower than parallel spins'. The list leaves out further states, from +0.3 up.", "The electrons with a U may settle in several states, and this is the lowest that a search found in this cell.", "A U works against bonds between atoms of Mo or W, and favours moments in their place. In our tests on real crystals that kept such bonds, the U raised the energies above the hull of four oxides of the type A₂Mo₃O₈ by 90 to 125 meV per atom, but those of two other oxides by under 40. There are such bonds in this crystal, whose energy above the hull may therefore be much too high, unless the competing phases have them too."]}}